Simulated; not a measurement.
{"formula": "CaMo2O4", "space_group": "Fd-3m", "property": "band gap and magnetic moments under pressure", "method": {"name": "r²SCAN+U (U = 2.7 eV on Mo), from cells of slightly less and more volume with the shape and atoms relaxed, at 0 K", "program": "dft", "known_error": "In our tests of r²SCAN on nine mostly stiff crystals without moments, the gap's dE/d ln V was on average 1.0 eV from the measured one and its dE/dP 7 meV per GPa, though a soft crystal's error per GPa can be many times that, and those tests say nothing of a magnet's slopes."}, "notes": ["The remaining notes are on the crystal's structure and ground state.", "The gap in r²SCAN+U may be too narrow, but a U on Mo or W can also open a gap in a crystal that is really a metal.", "r²SCAN+U can choose the wrong magnetic order, or give one to a crystal that really has none."], "caution": "Some of these results are doubtful; see the notes after them.", "values": {"gap_slope_with_pressure_meV_per_GPa": 15.0, "gap_slope_with_log_volume_eV": -2.1, "least_direct_gap_slope_with_log_volume_eV": -1.72, "log_moment_slope_with_log_volume": 0.29, "hydrostatic_bulk_modulus_GPa": 140}, "structure": {"origin_choice": 2, "cell": {"a": 9.142}, "sites": [["Ca", "8a", 0.125, 0.125, 0.125], ["Mo", "16d", 0.5, 0.5, 0.5], ["O", "32e", 0.2656, 0.2656, 0.2656]], "relaxed_in": "r²SCAN+U (U = 2.7 eV on Mo)", "starting_structure": "a calculated one from the Materials Project"}, "ground_state": {"method": "r²SCAN+U", "program": "dft", "energy_above_hull_meV_per_atom": 34, "band_gap_eV": 3.03, "magnetic_order": "antiferromagnetic"}, "notes_on_the_results": {"notes": ["With 2% less and more volume (steps of 0.02 in ln V), and the shape and atoms relaxed, in the same magnetic order, the pressure changes by +2.86 and −2.74 GPa, which is a bulk modulus of 140 GPa.", "The r²SCAN+U gap changes by +42 meV when squeezed and by −42 meV when stretched, so dE/d ln V is −2.10 eV and dE/dP is 15.0 meV per GPa.", "The least direct gap changes by +35 meV when squeezed and by −34 meV when stretched, so its dE/d ln V is −1.72 eV and its dE/dP is 12.3 meV per GPa.", "The integral of the spin density's size, which is 0.82 μB per atom, changes by −0.59% when squeezed and by +0.56% when stretched, so d ln m/d ln V is 0.29.", "Its elastic constants give a hydrostatic bulk modulus of 148 GPa instead, so the modulus and any slopes are rough.", "The remaining notes are on the crystal's structure and ground state.", "The crystal lies 34 meV per atom above another structure of this formula, one from the Materials Project in space group Pnma.", "In its magnetic order, a distortion strains the crystal by up to 2.2% and shifts atoms by up to 0.06 Å, which is averaged out in the structure that is given.", "A U works against bonds between atoms of Mo or W, and favours moments in their place: in our tests with r²SCAN, it removed the pairs of MoO₂'s measured structure, and took the real La₂Mo₂O₇ from 9 to 67 meV per atom above the hull. Here such atoms have moments and lie near enough to bond, so those moments, the structure and any gap may be false, and the crystal may seem more stable than it is."]}, "run_times": {"this_property": ["r²SCAN+U relaxation in a fixed cell, 7 runs (28 atoms, 96 k-points, spin-polarised): from 26 s (1 step) to 1.9 min (2 steps) on 16 vCPUs, summing to 8.6 min.", "r²SCAN+U single point with band energies, 3 runs (28 atoms, 96 k-points, bands at 46 k-points, spin-polarised): 35 to 88 s each on 16 vCPUs, summing to 3.3 min.", "Together these used 3.2 vCPU-hours."]}}